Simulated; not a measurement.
{"subject": "Diffusion of one Ru adatom at a close-packed step of Ta(110)", "series": ["Adatoms at a close-packed step of Ta(110), in which the adatom changes", "Ru adatoms at a close-packed step of metals' bcc (110) faces, in which the substrate's metal changes"], "substrate": "The cell has Ta₈₀ and one adatom, in 11.37 × 12.28 Å at 90°, and is 25.1 Å high. It was cut from the bcc crystal (a = 3.281 Å in PBEsol), with close-packed rows along x, and its lowest 40 atoms are held. The slab is the vicinal (5 4 1) face, whose straight steps have no kinks and lie only four or five rows apart. The clean slab was relaxed in each semilocal method, also from one random shake, which found nothing lower by over 0.02 eV. No other reconstruction was tried, whatever the real face does.", "method": {"PBEsol": "Plane-wave PAW in the DFT code, with a cutoff of 420 eV (the middle of a smooth one), 3 × 3 k-points centred on Γ, Gaussian smearing of 0.15 eV extrapolated to zero, and a dipole correction. Sites and saddles were run without spin, unless a test of each found a lower magnetic state. Each site and saddle is converged to 0.03 eV/Å on DFT's own forces, and each saddle's DFT curvature along its path is negative or nearly zero, unless a doubt says otherwise. Forces had an SCF tolerance of 1e-6 eV an atom, which is looser than the default. Each energy had the default, and the program's search for lower electronic states. In a magnetic slab that search keeps the order of the slab's moments.", "r²SCAN+rVV10": "Converged in the same way at its own lattice constant (+0.4%), with a cutoff of 450 eV. Its points began at PBEsol's, and it had no search of its own for other sites or paths.", "RPBE": "Converged in the same way at its own lattice constant (+1.8%), with a cutoff of 420 eV. Its points began at PBEsol's, and it had no search of its own for other sites or paths.", "search": "The learned potential PET-MAD-S v1.6.0, corrected to this case's 37 PBEsol points, proposed the structures. From 26 unlike places it found 4 sites and traced 3 paths between sites, and 2 exchanges with one surface atom, of which DFT followed the lowest if it came within about 0.6 eV of the hops. Every energy here is DFT's, but which sites a saddle joins, and the stability of each point in other directions, rest on that corrected potential.", "left_out": "The energies have no zero-point or thermal part, and no spin–orbit coupling. The cell is neutral, and the surface has no defects but those named."}, "known_errors": ["Against 5 measured barriers along steps, r²SCAN+rVV10's median error is 35% (0.27 eV), and against 10 measured Ehrlich–Schwoebel barriers it is 0.15 eV (120% of their mean size), with 0.68 eV the worst. PBEsol's are 39% and 136%, and RPBE's 30% and 98%. Always guessing the median measured value would err by 18% and 0.05 eV (44%), so both miss our marks. It was noticed afterwards that one measured descent probably counts from a trap at the step's brink. Counted so, r²SCAN+rVV10's median error falls to 0.10 eV (85%), which still misses. Real steps have kinks, at which descent can be easier. On flat faces, mostly of metals, r²SCAN+rVV10's barriers have a median error of 26% against 87 measurements, which misses our mark of 20%.", "Against 26 measured adsorption energies of metal atoms, nearly all on metals, r²SCAN+rVV10's median error is 26% (0.53 eV; always guessing the measured median gives 15%), and it binds too strongly in 21. That misses our mark of 10%.", "A harder search from other starts, begun on another potential, was made for 7 random cases of this sort (1 slower one had not ended, and may do worse). It changed none of 27 barriers by over 0.03 eV, and 1 more had a value in only one of the searches. Rearranged structures are only met by chance, and it met one over 0.1 eV below the usual search's lowest in none of those cases.", "In 4 random cases at steps, one more layer with a finer k-mesh and more vacuum changed barriers by a mean of 0.02 eV (4% of their mean size) and at most 0.05 eV, and adsorption energies by a mean of 0.01 eV (1% or less of their mean size) and at most 0.01 eV. It changed one case's Ehrlich–Schwoebel barriers by more, from +0.09 to -0.06 eV by a hop, and from -0.07 to -0.16 by exchange. Wider terraces weren't tried. "], "meanings": "An adsorption energy is from the clean slab and the free atom, and is negative where the atom binds. The terrace's hop runs along the step, between the first and second rows behind the edge's own. A barrier for descending counts from the lowest site at the brink, or from the terrace's if the brink has none. An Ehrlich–Schwoebel barrier is the descent's saddle less that of the terrace's hop. In an exchange the adatom takes the place of an atom of the edge, and pushes it out to the step's foot. Exchange on the terrace and along the foot isn't covered, though on some (100) faces it is the terrace's easier move.", "doubts": ["Some of these results are doubtful; see the notes after them."], "energies_eV": {"barrier for hopping on the terrace": {"PBEsol": 0.636, "r²SCAN+rVV10": 0.641, "RPBE": 0.608}, "barrier for hopping along the step's foot": {"PBEsol": 0.568, "r²SCAN+rVV10": 0.545, "RPBE": 0.526}, "barrier for descending by a hop": {"PBEsol": 1.856, "r²SCAN+rVV10": 1.899, "RPBE": 1.699}, "barrier for descending by exchange": {"PBEsol": 0.709, "r²SCAN+rVV10": 0.762, "RPBE": 0.833}, "adsorption energy at the step's foot": {"PBEsol": -8.356, "r²SCAN+rVV10": -7.487, "RPBE": -6.842}}, "agreement_between_methods": ["The barrier for hopping along the step's foot spans 0.042 eV among these 3 methods, or 8% of their mean size.", "The adsorption energy at the step's foot spans 1.514 eV among these 3 methods, or 20% of their mean size.", "Of descent by a hop and descent by exchange, descent by exchange is lower in PBEsol, r²SCAN+rVV10 and RPBE.", "They agree on the sign of each energy that more than one of them gives."], "rates_per_second": {"about": "At 25, 100, 250 and 400 °C, for crossing one copy of that saddle from the site that its barrier counts from, by transition-state theory with no tunnelling or recrossing. Every method takes PBEsol's prefactors, which treat the adatom alone, on a held slab, as a quantum harmonic oscillator. The prefactors haven't been checked against measurements, and an error of 0.1 eV in a barrier changes a rate 49-fold at 25 °C and 5.6-fold at 400 °C.", "hopping on the terrace": {"prefactor": "1.6e12, 1.6e12, 1.6e12, 1.6e12 (from vibrations of 1.5, 4.4 and 6.7 THz at the site, and 4.2 and 6.9 THz across the saddle)", "PBEsol": "2.8e1, 4.0e3, 1.2e6, 2.7e7", "r²SCAN+rVV10": "2.3e1, 3.4e3, 1.0e6, 2.5e7", "RPBE": "8.3e1, 9.6e3, 2.2e6, 4.4e7", "fastest_over_slowest": "3.6, 2.8, 2.1, 1.8"}, "hopping along the step's foot": {"prefactor": "1.8e12, 1.8e12, 1.8e12, 1.8e12 (from vibrations of 2.1, 2.6 and 6.2 THz at the site, and 3.0 and 6.4 THz across the saddle)", "PBEsol": "4.6e2, 3.9e4, 6.2e6, 1.0e8", "r²SCAN+rVV10": "1.1e3, 7.9e4, 1.0e7, 1.5e8", "RPBE": "2.3e3, 1.4e5, 1.6e7, 2.1e8", "fastest_over_slowest": "5.1, 3.7, 2.5, 2.1"}, "descending by a hop": {"prefactor": "1.8e12, 1.8e12, 1.8e12, 1.8e12 (from vibrations of 1.6, 4.3 and 6.8 THz at the site, and 4.1 and 6.7 THz across the saddle)", "PBEsol": "7.5e-20, 1.5e-13, 2.3e-6, 2.2e-2", "r²SCAN+rVV10": "1.4e-20, 4.0e-14, 8.9e-7, 1.1e-2", "RPBE": "3.4e-17, 2.0e-11, 7.6e-5, 3.4e-1", "fastest_over_slowest": "2.4e3, 5.0e2, 84, 31"}, "descending by exchange": {"prefactor": "1.6e12, 1.6e12, 1.6e12, 1.6e12 (assumed to be that for hopping on the terrace, so these rates may be tenfold off or more)", "PBEsol": "1.6e0, 4.2e2, 2.3e5, 7.7e6", "r²SCAN+rVV10": "2.1e-1, 8.0e1, 7.1e4, 3.1e6", "RPBE": "1.3e-2, 8.8e0, 1.5e4, 9.1e5", "fastest_over_slowest": "1.2e2, 47, 16, 8.5"}}, "sites_and_saddles_in_PBEsol": {"terrace site": {"nearest_neighbours_A": "2 Ta at 2.41, 1 Ta at 2.73, 1 Ta at 2.85", "distance_beyond_the_edge's_row_A": -3.92, "height_over_the_edge's_row_A": 1.79, "most_displaced_atom_of_the_slab": "Ta, by 0.16 Å", "adatom's_Bader_charge_e": -0.9, "adatom's_Hirshfeld_moment_muB": 0.0, "change_in_the_work_function_eV": -0.15, "atoms_around_the_adatom_A": "Ru 0.00 0.00 0.00; Ta 1.03 0.99 -1.94; Ta -0.91 -1.71 -1.43; Ta -1.81 0.97 -1.81; Ta 1.90 -1.64 -1.35; Ta 0.06 -0.76 -3.90"}, "saddle on the terrace": {"energy_over_the_terrace_site_eV": 0.636, "nearest_neighbours_A": "2 Ta at 2.36", "distance_beyond_the_edge's_row_A": -3.87, "height_over_the_edge's_row_A": 1.86, "most_displaced_atom_of_the_slab": "Ta, by 0.26 Å", "adatom's_Bader_charge_e": -0.82, "adatom's_Hirshfeld_moment_muB": 0.0, "change_in_the_work_function_eV": -0.13, "adatom's_rough_share_of_the_motion_along_the_path": 0.91, "atoms_around_the_adatom_A": "Ru 0.00 0.00 0.00; Ta 0.53 -1.72 -1.53; Ta -0.53 1.08 -2.03; Ta 2.26 0.94 -1.87; Ta -2.27 -1.54 -1.41; Ta 3.35 -1.65 -1.49; Ta -3.37 1.04 -1.99"}, "site at the brink": {"energy_over_the_terrace_site_eV": -0.055, "nearest_neighbours_A": "1 Ta at 2.37, 1 Ta at 2.42, 1 Ta at 2.69", "distance_beyond_the_edge's_row_A": -1.07, "height_over_the_edge's_row_A": 1.72, "most_displaced_atom_of_the_slab": "Ta, by 0.16 Å", "adatom's_Bader_charge_e": -0.89, "adatom's_Hirshfeld_moment_muB": 0.0, "change_in_the_work_function_eV": -0.08, "atoms_around_the_adatom_A": "Ru 0.00 0.00 0.00; Ta -0.99 -1.54 -1.50; Ta 0.84 1.18 -1.94; Ta 1.86 -1.37 -1.37; Ta -1.99 1.12 -1.81; Ta -0.10 -0.61 -3.89"}, "saddle of the descent by a hop": {"energy_over_the_terrace_site_eV": 1.801, "nearest_neighbours_A": "1 Ta at 2.31, 1 Ta at 2.32", "distance_beyond_the_edge's_row_A": 0.79, "height_over_the_edge's_row_A": 1.56, "most_displaced_atom_of_the_slab": "Ta, by 0.11 Å", "adatom's_Bader_charge_e": -0.6, "adatom's_Hirshfeld_moment_muB": 0.0, "change_in_the_work_function_eV": -0.08, "adatom's_rough_share_of_the_motion_along_the_path": 0.89, "atoms_around_the_adatom_A": "Ru 0.00 0.00 0.00; Ta 1.49 0.52 -1.70; Ta -1.53 0.48 -1.68; Ta 0.34 3.05 -2.03; Ta 0.31 -1.42 -3.39; Ta -0.52 1.28 -4.02"}, "saddle of the descent by exchange": {"energy_over_the_terrace_site_eV": 0.654, "nearest_neighbours_A": "1 Ta at 2.32, 1 Ta at 2.46, 1 Ta at 2.67", "distance_beyond_the_edge's_row_A": -0.76, "height_over_the_edge's_row_A": 0.78, "most_displaced_atom_of_the_slab": "Ta, by 1.44 Å, with its neighbours 1 Ru at 2.32, 1 Ta at 2.61, 1 Ta at 2.65, 1 Ta at 2.86 Å", "adatom's_Bader_charge_e": -1.07, "adatom's_Hirshfeld_moment_muB": 0.0, "change_in_the_work_function_eV": 0.0, "adatom's_rough_share_of_the_motion_along_the_path": 0.68, "atoms_around_the_adatom_A": "Ru 0.00 0.00 0.00; Ta 0.18 -2.27 -0.41; Ta -1.24 1.83 -1.08; Ta 1.76 1.76 -0.98; Ta 0.67 -0.16 -2.72; Ta 2.71 -0.96 -0.60; Ta -2.83 -0.84 -0.70; Ta -2.14 -0.05 -3.04; Ta -1.29 -2.79 -2.50; Ta 1.72 -2.84 -2.50"}, "site at the step's foot": {"nearest_neighbours_A": "1 Ta at 2.38, 1 Ta at 2.61, 1 Ta at 2.65, 1 Ta at 2.82", "distance_beyond_the_edge's_row_A": 2.49, "height_over_the_edge's_row_A": -0.31, "most_displaced_atom_of_the_slab": "Ta, by 0.17 Å", "adatom's_Bader_charge_e": -0.99, "adatom's_Hirshfeld_moment_muB": 0.0, "change_in_the_work_function_eV": 0.05, "atoms_around_the_adatom_A": "Ru 0.00 0.00 0.00; Ta 0.91 0.68 -2.10; Ta -0.88 2.45 -0.10; Ta -0.96 -1.99 -1.46; Ta -1.98 0.64 -1.91; Ta 1.90 2.39 -0.17; Ta 1.87 -1.97 -1.46; Ta -0.05 3.31 -2.53; Ta -0.05 -1.10 -4.02"}, "saddle along the step's foot": {"energy_over_the_terrace_site_eV": -0.26, "nearest_neighbours_A": "1 Ta at 2.34, 1 Ta at 2.54, 1 Ta at 2.61", "distance_beyond_the_edge's_row_A": 2.48, "height_over_the_edge's_row_A": -0.28, "most_displaced_atom_of_the_slab": "Ta, by 0.25 Å", "adatom's_Bader_charge_e": -0.94, "adatom's_Hirshfeld_moment_muB": 0.0, "change_in_the_work_function_eV": 0.06, "adatom's_rough_share_of_the_motion_along_the_path": 0.92, "atoms_around_the_adatom_A": "Ru 0.00 0.00 0.00; Ta -0.33 0.71 -2.21; Ta 0.73 2.43 -0.13; Ta 0.69 -2.02 -1.51; Ta 2.50 0.60 -1.91; Ta -2.11 -1.99 -1.47; Ta -2.09 2.53 -0.16; Ta -3.17 0.64 -1.95"}}, "clean_surface": {"work_function_eV": {"PBEsol": 4.48, "r²SCAN+rVV10": 4.53, "RPBE": 4.24}, "largest_Hirshfeld_moment_of_an_atom_muB": {"PBEsol": 0.0, "r²SCAN+rVV10": 0.38, "RPBE": 0.0}}, "free_atom": {"moment_muB": {"PBEsol": 4.0, "r²SCAN+rVV10": 4.0, "RPBE": 4.0}}, "notes_on_the_results": {"doubts": ["For the terrace site, saddle on the terrace and saddle of the descent by exchange, the program warned in r²SCAN+rVV10 that it couldn't confirm the electronic state as the lowest.", "The clean slab is magnetic in r²SCAN+rVV10 (up to 0.38 μB on an atom), but not in PBEsol and RPBE. That magnetism may be an error of the functional, which its values then carry."]}, "run_times": ["r²SCAN+rVV10 relaxation of a bulk metal in the DFT code (1 atoms): 12 s on 8 vCPUs (AMD EPYC).", "r²SCAN+rVV10 relaxation of a clean slab (80 atoms): 391 s on one H100.", "PBEsol relaxation of a bulk metal in the DFT code (1 atoms): 8 s on 8 vCPUs (AMD EPYC).", "PBEsol relaxation of a clean slab, 2 runs (80 atoms): 20 to 40 s each on one H100.", "search for sites and paths on the learned potential PET-MAD-S v1.6.0 (81 atoms): 415 s on 8 vCPUs (AMD EPYC).", "PBEsol single points that steer the search in the DFT code, 7 runs (81 atoms): 11 to 28 s each on one H100.", "search for sites and paths on the learned potential PET-MAD-S v1.6.0, corrected to the DFT points so far, 4 runs (81 atoms): 202 to 418 s each on 8 vCPUs (AMD EPYC, Intel Xeon).", "PBEsol points that settle a minimum, and its search for lower states, in the DFT code, 3 runs (81 atoms): 46 to 58 s each on one H100.", "PBEsol points that settle a saddle, and its search for lower states, in the DFT code, 4 runs (81 atoms): 53 to 76 s each on one H100.", "PBEsol single point of a clean slab, with the search for lower states, in the DFT code (80 atoms): 34 s on one H100.", "PBEsol states of a free atom in the DFT code (1 atoms): 14 s on 8 vCPUs (AMD EPYC).", "PBEsol single points for the adatom's vibrations in the DFT code, 6 runs (81 atoms): 29 to 56 s each on one H100.", "r²SCAN+rVV10 single point of a clean slab, with the search for lower states, in the DFT code (80 atoms): 180 s on one H100.", "r²SCAN+rVV10 states of a free atom in the DFT code (1 atoms): 40 s on 8 vCPUs (AMD EPYC).", "r²SCAN+rVV10 points that settle a minimum, and its search for lower states, in the DFT code, 3 runs (81 atoms): 203 to 249 s each on one H100.", "r²SCAN+rVV10 points that settle a saddle, and its search for lower states, in the DFT code, 4 runs (81 atoms): 199 to 432 s each on one H100.", "RPBE relaxation of a bulk metal in the DFT code (1 atoms): 9 s on 8 vCPUs (AMD EPYC).", "RPBE relaxation of a clean slab, 2 runs (80 atoms): 24 to 44 s each on one H100.", "RPBE single point of a clean slab, with the search for lower states, in the DFT code (80 atoms): 39 s on one H100.", "RPBE states of a free atom in the DFT code (1 atoms): 16 s on 8 vCPUs (AMD EPYC).", "RPBE points that settle a minimum, and its search for lower states, in the DFT code, 3 runs (81 atoms): 53 to 64 s each on one H100.", "RPBE points that settle a saddle, and its search for lower states, in the DFT code, 4 runs (81 atoms): 58 to 82 s each on one H100."]}